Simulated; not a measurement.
{"formula": "CaHgO2", "space_group": "R-3m", "property": "elastic stiffness", "method": {"name": "r²SCAN, from the stresses under strains of about 1% with the atoms relaxed, at 0 K", "program": "dft", "known_error": "In our tests of r²SCAN on semiconductors and insulators without moments, the bulk modulus was typically 6% from the measured one (167 crystals), and the shear modulus 4%, mostly too high (57)."}, "notes": ["The constants are the independent ones, in Voigt's notation, with x along a and y in the plane of a and b.", "The first three moduli are a polycrystal's, as Hill's means of Reuss's and Voigt's bounds, and they give the sound speeds and the Debye temperature. The hydrostatic bulk modulus is a single crystal's, in the limit of zero pressure. The minimum conductivity is Cahill's estimate of what vibrations alone would carry in the same solid fully disordered, at high temperature, and isn't the crystal's.", "An elastically stable crystal can still have unstable vibrations.", "The values leave out spin–orbit coupling.", "The remaining notes are on the crystal's structure and ground state.", "The gap in r²SCAN is typically 20 to 30% too narrow, by our tests."], "caution": "Some of these results are doubtful; see the notes after them.", "structure": {"cell": {"a": 3.575, "c": 18.699}, "sites": [["Ca", "3a", 0, 0, 0], ["Hg", "3b", 0, 0, 0.5], ["O", "6c", 0, 0, 0.3949]], "relaxed_in": "r²SCAN", "starting_structure": "a calculated one from the Materials Project"}, "values": {"bulk_modulus_GPa": 76.9, "shear_modulus_GPa": 17.0, "young_modulus_GPa": 47.4, "poisson_ratio": 0.4, "elastically_stable": true, "elastic_constants_GPa": {"C11": 99.9, "C12": 38.5, "C13": 56.5, "C33": 265, "C44": 2.6, "C14": -0.8}, "density_g_per_cm3": 6.56, "hydrostatic_bulk_modulus_GPa": 68.5, "bulk_modulus_bounds_GPa": [68.5, 85.3], "shear_modulus_bounds_GPa": [5.9, 28.0], "universal_anisotropy_index": 19, "bulk_over_shear_modulus": 4.53, "young_moduli_along_x_y_z_GPa": [79.5, 79.5, 219], "linear_compressibilities_along_x_y_z_per_TPa": [6.88, 6.88, 0.84], "longitudinal_sound_speed_km_per_s": 3.89, "transverse_sound_speed_km_per_s": 1.61, "mean_sound_speed_km_per_s": 1.82, "debye_temperature_K": 210, "minimum_lattice_thermal_conductivity_W_per_m_K": 0.59}, "ground_state": {"method": "r²SCAN", "program": "dft", "energy_above_hull_meV_per_atom": 0, "magnetic_order": "none"}, "notes_on_the_results": {"notes": ["The crystal is so anisotropic that its polycrystal's shear modulus, and what follows from that, is only a rough guide."]}, "run_times": {"this_property": ["r²SCAN relaxation in a fixed cell for the elastic constants, 5 runs (4 atoms, 256 k-points): from 7 s (1 step) to 11 s (4 steps) on 4 vCPUs (AMD EPYC), summing to 45 s."]}}